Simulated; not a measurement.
{"formula": "Ba2CaPd3O6", "space_group": "Fmmm", "property": "point defect", "of": {"defect": "Ba on Ca's site"}, "method": {"name": "r²SCAN supercell at one k-point, searched from several starting structures in PBEsol, relaxed in VASP, given its energies by single points in our DFT code, corrected for its size, and set against HSE06's band edges", "program": "VASP 6.6.1 for the supercells' structures, with our DFT code for their energies, our DFT code for the band edges and the permittivity, and pydefect 0.10.1 for the correction", "known_error": "This sort of defect wasn't checked systematically, but donors' levels deeper than 0.1 eV were 0.4 eV from measured ones on average, and anion vacancies' 0.6 eV; formation energies were 0.5 eV off for Schottky and Frenkel pairs, nearly all in halides, and a like calculation of neutral oxygen vacancies was 0.8 eV off. All those tests but the oxygen vacancies' had VASP's energies for the supercells, and not our DFT code's. The cells weren't relaxed again in our DFT code, which would usually change the energies only slightly."}, "notes": ["Charges from +2 to −2 were calculated, in a supercell of 96 atoms whose images lie 11.5 Å apart. There, at one mean-value k-point, away from Γ, VASP relaxed 15 defect structures with PBEsol, and then, with r²SCAN, the best at each charge that the defect held. A relaxation stops, often at its first step in the second functional, once it is predicted to gain under 4 meV more in the first or 8 meV in the second, and that gain is counted. One that runs out of steps may have up to 50 meV left. The size correction (after Kumagai and Oba) uses a static permittivity of 12 to 67 by axis.", "O₂ is taken as no richer than at 1000 K and 1 bar, and all else is at 0 K.", "An electron that might trap itself beside it wasn't sought. Only the nearest neighbours are listed, so longer bonds may be left out. In such a compound of Pd, HSE06's gap may be too wide as well as too narrow, and the levels' depths err with it. The edges' error also passes into the formation energies of charged states, and of those with a shallow or localised carrier.", "The remaining notes are on the crystal's structure and ground state.", "In our tests on compounds of Rh, Ir, Pd, Pt or Au with oxygen or a halogen, the gap in r²SCAN was typically 30 to 50% narrower than HSE06's, which may itself be too wide."], "caution": "Some of these results are doubtful; see the notes after them.", "structure": {"cell": {"a": 8.768, "b": 11.472, "c": 15.015}, "sites": [["Ba", "8f", 0.25, 0.25, 0.25], ["Ba", "8h", 0, 0.2319, 0], ["Ca", "8i", 0, 0, 0.3291], ["Pd", "8g", 0.3257, 0, 0], ["Pd", "16n", 0.1584, 0, 0.1516], ["O", "16m", 0, 0.1175, 0.1947], ["O", "32p", 0.1875, 0.1171, 0.3986]], "relaxed_in": "r²SCAN", "starting_structure": "a measured one from the Crystallography Open Database"}, "values": {"host_band_gap_eV": 3.06, "stable_charges": [0], "further_charges_may_be_stable": true, "transition_levels": [], "formation_energy_with_fermi_level_at_valence_band_top_eV": {"0": 0.61}, "formation_energy_with_fermi_level_in_mid_gap_eV": 0.61, "growth_for_these_energies": {"favours_the_defect": "most", "chemical_potentials_from_elements_at_0_K_eV": {"Ba": -4.45, "Ca": -5.21}, "in_equilibrium_with": ["solid BaPdO₂ from our own calculations"]}, "opposite_growth": {"chemical_potentials_from_elements_at_0_K_eV": {"Ba": -4.48, "Ca": -4.99}, "in_equilibrium_with": ["solid CaPd₃O₄ from the Materials Project", "solid CaO from the Materials Project"], "adds_to_formation_energy_eV": 0.25}}, "ground_state": {"method": "r²SCAN", "program": "our DFT code", "energy_above_hull_meV_per_atom": 0, "magnetic_order": "none"}, "notes_on_the_results": {"notes": ["Aligned by the mean electrostatic potential, HSE06's valence-band top lies 0.81 eV below r²SCAN's, and its conduction-band bottom 0.57 eV above r²SCAN's, whose gap is 1.68 eV with the supercell's settings. Unless it is said below, a deep level stays put while those edges move, so its depth changes by that edge's shift.", "The formation energies and levels are from single points in our DFT code with r²SCAN, at the same k-point, on the structures that VASP relaxed: the perfect cell's and the defect's at charges of 0, −1 and −2, and also as the trapped hole distorts it. The elements' energies are our DFT code's too, as the chemical potentials are. The structures, the spins, the orbitals that decide which states count and the relaxation that follows a capture are VASP's. So are r²SCAN's own gap and band edges above, and the energy by which the perfect crystal traps a carrier, which therefore compares only roughly with the energies here.", "At a charge of 0, it has 6 O at 2.64 to 2.70 Å and 6 Pd at 3.12 Å, where Ca had 6 O at 2.37 to 2.43 Å and 6 Pd at 3.00 Å. At a charge of −1, with one unpaired electron and 64% of the atoms' spin on one Pd, it has 6 O at 2.64 to 2.71 Å and 6 Pd at 3.08 to 3.16 Å, where Ca had 6 O at 2.37 to 2.43 Å and 6 Pd at 3.00 Å. At a charge of +1 the defect has the localised hole. It is shared by two Pd, which close from 3.02 to 2.79 Å and hold 28% and 26% of its orbital.", "The following capture's numbers are only for information, and aren't settled, since the energy of one of its two charges isn't. At a charge of −1 the defect can capture a hole from the valence-band top, which frees 2.17 eV. Its luminescence isn't settled, since with the atoms held the charge of 0 didn't stay on the defect, so these numbers are only for information. The atoms then move, by 2.9 amu^½ Å in mass-weighted distance, and give 0.90 eV to phonons, so the emission peaks at 1.26 eV. Of that relaxation, 0.15 eV is the correction for the cell's size, mostly for the ions' polarisation beyond it. The motion and its forces are only those within the cell. By the forces that set off that motion, the phonons' mean energy is 49 meV, and so the Huang–Rhys factor is 19. That makes the band 0.49 eV wide at half its height in the cold, and 0.58 eV at 300 K. The two states' parabolas cross 0.44 eV up, which is the classical barrier to capture without light. Any error in HSE06's gap passes into these energies.", "At a charge of −1, but for the move of the conduction-band bottom to HSE06's, electrons are bound hardly more deeply than in the perfect crystal, if at all, and may lie on the host. So that charge isn't counted. A hole traps itself beside it by 0.34 eV, and in the perfect crystal by perhaps 0.30 eV, both by VASP, so the defect hardly binds it, and the energy and levels at a charge of +1 aren't counted. Whether a charge more negative than 0 is stable isn't known, since that turns on an energy that this method can't give.", "These numbers aren't settled, and are only for information. With the Fermi level at the valence-band top, the formation energy came out at 0.28 eV at a charge of +1, 2.77 eV at −1 and 6.80 eV at −2. A localised carrier's energy is from an orbital of the distorted cell without it, and moves with its band edge from r²SCAN to HSE06. Counted from the valence-band top, the runs put the level (+1/0) at 0.33 eV and the level (0/−1) at 2.17 eV."]}, "run_times": {"this_property": ["Our DFT code, r²SCAN single point (24 atoms, 32 k-points): 20 s on 4 vCPUs (Intel Xeon).", "Our DFT code, HSE06 single point with band energies (24 atoms, 32 k-points, bands at 5 k-points): 2.7 min on 16 vCPUs (AMD EPYC).", "Our DFT code, r²SCAN single point with band energies (24 atoms, 63 k-points, bands at 4 k-points): 27 s on 4 vCPUs (Intel Xeon).", "Our DFT code, r²SCAN DFPT Γ-point phonons, permittivity and Born charges with their ground state (24 atoms, 45 k-points, further k-points of its own for the field's response): 1.9 min on 16 vCPUs (AMD EPYC).", "Our DFT code, r²SCAN DFPT Γ-point phonons with their ground state (24 atoms, 189 k-points): 3.7 min on 16 vCPUs (AMD EPYC).", "pydefect, finite-size charge corrections, 23 runs: 2 to 13 s each on 4 vCPUs, summing to 91 s.", "Our DFT code, r²SCAN single point, 5 runs (96 atoms, 1 k-point): from 58 s to 2.1 min on 4 vCPUs (Intel Xeon), summing to 7.8 min.", "Our DFT code, r²SCAN single point with band energies (24 atoms, 63 k-points, bands at 14 k-points): 36 s on 4 vCPUs (Intel Xeon).", "Its runs, timed or not, include those on the perfect crystal, and any on an element, but not those behind its hull of competing phases."]}}